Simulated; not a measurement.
{"formula": "BaMg6In2", "space_group": "P4/mmm", "property": "optical response and colour of a metal", "method": {"name": "r²SCAN", "program": "dft", "known_error": "In our tests on 21 metals, its reflectance near 633 nm missed the measured one by 4 percentage points in the median, but by 19 to 28 in copper, TiN and AuAl₂, and in an earlier test by 38 in VN."}, "notes": ["The spectrum is that of independent particles, without local fields or spin–orbit coupling. The free electrons' damping isn't calculated, but taken as 0.1 eV. The transitions between bands are smeared by 0.1 eV, and their lifetimes, which would smooth peaks and dips, are left out.", "A reflectance is a flat surface's at normal incidence, and the colour is that of its mirror reflection in daylight. They and ε are means over polarisations. The film is free-standing and has that mean ε, and the sunlight is AM1.5G. The sphere is far smaller than the wavelength, and a value for a range is a mean over photon energy. The dip is the lowest clear local minimum from 390 to 750 nm, and its place is only rough.", "The lowest plasmon is taken as the first energy at which ε₁ rises through zero with an ε₂ under 2, or under 5 if that zero is sharp. The strongest peak of energy loss can lie far higher. Over 8 eV ε₁ often grazes zero, so the plasmon can be many eV wide, and another zero could have counted. Its energy hasn't been tested against measurement."], "structure": {"cell": {"a": 4.872, "c": 10.117}, "sites": [["Ba", "1a", 0, 0, 0], ["Mg", "1b", 0, 0, 0.5], ["Mg", "1d", 0.5, 0.5, 0.5], ["Mg", "4i", 0, 0.5, 0.3037], ["In", "2h", 0.5, 0.5, 0.1449]], "relaxed_in": "r²SCAN", "starting_structure": "a calculated one from the Alexandria database"}, "values": {"unscreened_plasma_energy_of_free_electrons_eV": 5.02, "least_unscreened_plasma_energy_over_polarisations_eV": 4.83, "polarisation_of_plasmon_and_onset": "along c", "lowest_plasmon_eV": 10.38, "interband_onset_eV": null, "reflectance_percent": {"450 nm": 69, "550 nm": 69, "633 nm": 72, "650 nm": 72}, "permittivity_at_633_nm": {"ε1": -16, "ε2": 20}, "dip_in_reflectance": {"wavelength_nm": 480, "reflectance_percent": 66}, "interband_ε2": {"0.5 eV": 55, "0.75 eV": 38, "1 eV": 30, "1.25 eV": 55, "1.5 eV": 31, "2 eV": 18, "3 eV": 9.4, "5 eV": 1.8}, "plasmonic_quality_−ε1/ε2_at_633_nm": 0.82, "colour_CIELAB": {"L*": 87, "a*": 2, "b*": 1, "C*": 2}, "sunlight_absorbed_by_an_opaque_piece_percent": 28, "daylight_through_a_10_nm_film_percent": 23, "width_of_hyperbolic_range_eV": 0.0, "absorption_of_a_small_sphere_in_water_um2_per_um3": {"400 to 700 nm": 14, "700 to 1350 nm": 3.4}, "mean_interband_ε2_from_800_to_2500_nm": 41}, "ground_state": {"method": "r²SCAN", "program": "dft", "energy_above_hull_meV_per_atom": 11, "magnetic_order": "none"}, "notes_on_the_results": {"notes": ["The free electrons' plasma energy is 5.02 eV (4.8 across c and 5.4 along c). The plasmon is given for light polarised along c, where the crystal conducts best. With the transitions between bands, the lowest plasmon lies at 10.38 eV, where that polarisation's ε₁ rises through zero and ε₂, with the free electrons' part, is 0.19.", "Up to 8 eV, the mean ε₂ of the transitions between bands has a local peak of 55 at 1.2 eV. For light polarised along c, the ε₂ of the transitions between bands is already over 1 at 0.3 eV, the lowest energy that is looked at, so no onset is given. But it falls under 1 higher up. Counting only energies below 5 eV, it stays there longest from 4.63 eV, and that stretch lasts up to 19 eV, as far as is looked. A clear window, in which it stays under 1 just above the plasmon, is looked for only where the plasmon lies under 5 eV.", "The absorption of a small sphere of it in water has no strong, clear peak between 0.5 and 5 eV, but rises to 343 μm² per μm³ by 5 eV. The sphere's plasmon needs ε₁ near −3.5 and a small ε₂.", "From 0.95 eV to 1.24 eV, ε₁ is negative for one polarisation and positive for another. But to count as hyperbolic it has to be larger in size than ε₂ in both, and no such range is 0.05 eV wide. Within that stretch it comes nearest at 1.03 eV, where ε is 10 + 31i across c and −14 + 43i along c."]}, "run_times": {"this_property": ["r²SCAN single point with independent-particle optics (9 atoms, 294 k-points, 147-point k-mesh for the optics, 121 bands, k·p interpolation between the k-points): 93 s on 4 vCPUs (Intel Xeon)."]}}